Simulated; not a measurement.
{"formula": "MgFeSi2O6", "space_group": "C2/c", "property": "lattice thermal conductivity", "of": {"temperature_K": 300}, "method": {"name": "harmonic phonons by finite displacements in r²SCAN+U", "program": "Our DFT code for the forces and phonopy 4.13 for the interpolation, with our own scripts for the force constants and sums", "known_error": "In our tests of r²SCAN, 11 of 136 crystals with a measured structure had an imaginary mode, and in 7 crystals whose lowest mode was at 20i to 73i cm⁻¹, VASP's lay within 9 cm⁻¹ of it."}, "notes": ["Wavevectors q are in the reciprocal axes of the conventional cell.", "The remaining notes are on the crystal's structure and ground state.", "In our tests on oxides, the gap in r²SCAN with a U missed measured ones by 0.5 eV on average, and was about as often too wide as too narrow.", "r²SCAN+U can choose the wrong magnetic order, or give one to a crystal that really has none."], "caution": "Some of these results are doubtful; see the notes after them.", "structure": {"cell": {"a": 10.073, "b": 8.881, "c": 5.358, "beta": 112.02}, "sites": [["Mg", "4e", 0, 0.2385, 0.25], ["Fe", "4e", 0, 0.5969, 0.25], ["Si", "8f", 0.2063, 0.0883, 0.6959], ["O", "8f", 0.1184, 0.2418, 0.6494], ["O", "8f", 0.121, 0.404, 0.1765], ["O", "8f", 0.1523, 0.0288, 0.3779]], "relaxed_in": "r²SCAN+U (U = 2.5 eV on Fe)", "starting_structure": "a calculated one from the Alexandria database"}, "values": {"conductivity_W_per_m_K": null}, "ground_state": {"method": "r²SCAN+U", "program": "our DFT code", "energy_above_hull_meV_per_atom": 32, "magnetic_order": "antiferromagnetic"}, "notes_on_the_results": {"notes": ["No conductivity was calculated, since the Boltzmann equation needs every phonon to be real.", "There are imaginary modes at 1 of the 6 wavevectors that were calculated. The lowest calculated mode is 67i cm⁻¹ at the zone-boundary point q = (1, 0, 0). It has 81% of its kinetic energy on O and 10% on Si. O moves furthest. So the crystal would distort at 0 K, unless zero-point motion prevents it. Heat can make such a structure stable, which harmonic phonons can't show.", "The remaining notes are on the crystal's structure and ground state.", "The crystal lies 32 meV per atom above another structure of this formula, one from the Materials Project in space group Pbca."]}, "run_times": {"this_property": ["Our DFT code, r²SCAN+U single point, 139 runs (spin-polarised): from 25 s (40 atoms, 48 k-points) to 2.1 min (80 atoms, 24 k-points) on 16 vCPUs, summing to 3.0 h.", "Our DFT code, PBEsol+U single point, 3 runs (40 atoms, spin-polarised): from 9 s (24 k-points) to 31 s (96 k-points) on 16 vCPUs (AMD EPYC), summing to 51 s.", "Our DFT code, PBEsol+U search for the lowest filling of the orbitals (40 atoms, 6 k-points, spin-polarised, light settings): 81 s on 4 vCPUs (Intel Xeon).", "Our DFT code, PBEsol+U relaxation (40 atoms, 24 k-points, spin-polarised, 6 steps): 18 s on 16 vCPUs (AMD EPYC).", "Our DFT code, PBEsol+U single point with band energies, 2 runs (40 atoms, 96 k-points, spin-polarised): 26 s (bands at 10 k-points) and 32 s (bands at 46 k-points) on 16 vCPUs.", "Our DFT code, PBEsol+U DFPT permittivity and Born charges with their ground state (40 atoms, 45 k-points, 96-point k-mesh for the field's response in a reduced basis, spin-polarised): 9.1 min on 16 vCPUs (Intel Xeon).", "phonopy, phonon spectrum and thermal properties from given force constants (20 atoms): 16 s on 4 vCPUs (Intel Xeon).", "phonopy, phonon density of states from given force constants (20 atoms): 7 s on 4 vCPUs (Intel Xeon).", "Together these used 51 vCPU-hours."]}}